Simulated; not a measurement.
{"formula": "TlTeF5", "space_group": "Pnma", "property": "electric field gradients and quadrupole couplings", "method": {"name": "r²SCAN+rVV10", "program": "dft", "known_error": "In our tests on 74 crystals, 83 quadrupole couplings of various elements lay typically 10% from the measured ones, and within 25% four times in five, though small ones can be far off."}, "notes": ["The gradients are for atoms at rest. Vzz is the tensor's principal value of largest size. A site's number counts its element's sites in the structure's order.", "Spin–orbit coupling is left out, which can move the gradients at and beside Tl and Te. In our tests it moved some heavy elements' by next to nothing, and Bi's in Bi₂Se₃ by over half.", "We haven't compared a gradient at Tl with measurement, so the known error doesn't cover it.", "The remaining notes are on the crystal's structure and ground state.", "Without spin–orbit coupling, the gap in r²SCAN+rVV10 of a halide of Tl or Pb is typically about 10% too narrow.", "With spin–orbit coupling a gap in r²SCAN+rVV10 is usually too narrow, so it needn't be nearer the real one than the gap without."], "values": {"sites": {"Tl": {"Vzz_1e21_V_per_m2": 1.14, "asymmetry": 0.16}, "Te": {"Vzz_1e21_V_per_m2": -36.6, "asymmetry": 0.02}, "F1": {"Vzz_1e21_V_per_m2": 17.5, "asymmetry": 0.05, "Vzz_axis": "towards a neighbouring Te"}, "F2": {"Vzz_1e21_V_per_m2": 12.0, "asymmetry": 0.19, "Vzz_axis": "towards a neighbouring Te"}, "F3": {"Vzz_1e21_V_per_m2": 12.9, "asymmetry": 0.19, "Vzz_axis": "towards a neighbouring Te"}}}, "structure": {"cell": {"a": 16.563, "b": 6.104, "c": 4.615}, "sites": [["Tl", "4c", 0.0596, 0.25, 0.1858], ["Te", "4c", 0.3336, 0.25, 0.0358], ["F", "4c", 0.4262, 0.25, 0.7856], ["F", "8d", 0.0965, 0.5147, 0.7086], ["F", "8d", 0.1991, 0.5294, 0.2464]], "relaxed_in": "r²SCAN+rVV10", "starting_structure": "a measured one from the Crystallography Open Database"}, "ground_state": {"method": "r²SCAN+rVV10", "program": "dft", "energy_above_hull_meV_per_atom": 0, "magnetic_order": "none"}, "notes_on_the_results": {"notes": ["By Löwdin's projections, F1's p orbital along the axis of Vzz holds 1.69 electrons, and the two across it 1.94 each on average; F2's p orbital along the axis of Vzz holds 1.73 electrons, and the two across it 1.93 each on average; F3's p orbital along the axis of Vzz holds 1.73 electrons, and the two across it 1.94 each on average. These counts move charge from anions to cations, so they compare only between sites with like neighbours, and to about 0.03 electron. In our tests such counts followed large changes of a gradient, but not always those of about 10%.", "The remaining notes are on the crystal's structure and ground state.", "Its volume ends 7% smaller than in the measured structure from which it began. The calculation leaves out thermal and zero-point expansion."]}, "run_times": {"this_property": ["r²SCAN+rVV10 single point with electric field gradients (28 atoms, 84 k-points): 18 s on 16 vCPUs (AMD EPYC).", "r²SCAN+rVV10 single point (28 atoms, 84 k-points): 20 s on 16 vCPUs (AMD EPYC).", "Together these used 10 vCPU-minutes."]}}